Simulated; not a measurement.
{"formula": "CuGaF5", "space_group": "Immm", "property": "magnetic ordering temperature, exchange couplings and magnons", "method": {"name": "r²SCAN+U (U = 3 eV on Cu) fit to collinear orders' energies, with a classical Monte Carlo", "program": "The DFT code and UppASD 6.0.2", "known_error": "Our tests had too few crystals with such spins to give its error."}, "notes": ["The couplings are from the energies of collinear orders, with the relaxed crystal held. 20 runs were made, in cells of up to 28 atoms. The k-meshes have 24 to 63 points.", "The Curie–Weiss temperature is much rougher than an ordering temperature, and can have the wrong sign where couplings compete.", "With the same couplings, quantum spins S would have mean-field and Curie–Weiss temperatures (S + 1)/S times as large as these classical ones.", "With a U the couplings and magnons may still be too strong. Classical spins order too low, which can hide that in the temperature.", "The remaining notes are on the crystal's structure and ground state.", "In our tests on five chlorides and bromides, the gap in r²SCAN with a U was up to 1.5 eV too narrow. We have tested no fluoride, whose gap may be several eV too narrow.", "r²SCAN+U can choose the wrong magnetic order, or give one to a crystal that really has none."], "values": {"neel_temperature_K": null}, "structure": {"cell": {"a": 3.695, "b": 6.224, "c": 7.463}, "sites": [["Cu", "2a", 0, 0, 0], ["Ga", "2c", 0.5, 0.5, 0], ["F", "2d", 0.5, 0, 0.5], ["F", "4h", 0, 0.301, 0.5], ["F", "4i", 0, 0, 0.2463]], "relaxed_in": "r²SCAN+U (U = 3 eV on Cu)", "starting_structure": "a calculated one from the Alexandria database"}, "ground_state": {"method": "r²SCAN+U", "program": "dft", "energy_above_hull_meV_per_atom": 54, "magnetic_order": "antiferromagnetic"}, "notes_on_the_results": {"notes": ["Without a U, this fit gave KCuF₃ five times its measured temperature, so with spins on Cu none of the figures below is given as a value.", "They are fitted to E = −Σ J e·e over pairs of unit vectors, so a positive J favours parallel spins. There are 7 couplings, out to 7.5 Å, which take in those of longer bonds. Of the couplings, 3 are too small to tell from none, and taken as none. The fit misses the energies by 0.01 meV per spin, where those energies span 2.9 meV per spin. The spins are Cu 1.0 μB, by the orders' net moments.", "The chief couplings in meV, each with the first atom's number of such neighbours and how their spins lie: Cu–Cu −1.15 (2 at 3.70 Å, opposed), −0.14 (8 at 5.20 Å, half opposed), −0.01 (2 at 6.22 Å, opposed), −0.01 (8 at 7.37 Å, half opposed).", "All of one atom's couplings add up to: Cu +2.32 meV. In such a sum each counts as positive where it favours this order. In the model, parallel spins lie 2.9 meV per spin above this order, with the structure held.", "In the model this order is stable against every small turn, so no spiral, canting or other order lies lower.", "In a classical Monte Carlo (UppASD) it orders at 0.76 K, against 9.0 K in mean field. In two directions or three the order has next to no stiffness against a slow twist, since its couplings are weak there, or cancel. The Monte Carlo's figure then rests on what little holds the order together, and on the shape of the sample that was simulated, so it isn't given as a value. Whether and where the real crystal orders would also depend on quantum fluctuations and on the anisotropy, which is left out. The Curie–Weiss temperature is −14 K for these classical spins.", "Magnons, by UppASD's linear spin-wave theory without anisotropy: their band is 5.7 meV wide, and long waves travel at 2.9 km/s in the fastest direction. The long waves' speed in the slowest direction couldn't be settled."]}, "run_times": {"this_property": ["r²SCAN+U single point, 14 runs (spin-polarised): from 9 s (14 atoms, 63 k-points) to 36 s (28 atoms, 32 k-points) on 4 vCPUs (AMD EPYC), summing to 5.0 min.", "r²SCAN+U single point, 6 runs (28 atoms, 30 k-points, spin-polarised): 9 to 12 s each on 16 vCPUs (AMD EPYC), summing to 64 s.", "UppASD, classical Heisenberg Monte Carlo temperature scan with the model's ground state and spin waves (2 spins and 20 couplings per cell, supercells of some thousands of spins): 36 s on 16 vCPUs (AMD EPYC).", "Together these used 46 vCPU-minutes."]}}